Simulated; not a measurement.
{"formula": "RhSbS3", "space_group": "Pnma", "property": "point defect", "of": {"defect": "S on Sb's site"}, "method": {"name": "HSE06 supercell at one k-point, with the atoms held where r²SCAN left them after a search in PBEsol, and corrected for its size", "program": "VASP 6.6.1, with our DFT code for the band gap and the permittivities, our DFT code for the step to the valence-band top, and pydefect 0.10.1 for the correction", "known_error": "This sort of defect wasn't checked systematically, but donors' levels deeper than 0.1 eV were 0.3 eV from measured ones on average, and anion vacancies' 0.5 eV. Any check of this hybrid's levels against measurement, here or in the notes, used r²SCAN's step from the supercell's highest filled level to the valence-band top. None was repeated with the hybrid's own step, which is used here. That step is calculated in our DFT code, and is taken to be the same in VASP."}, "notes": ["Charges from +1 to −1 were calculated, in a supercell of 60 atoms whose images lie 9.5 Å apart. There, at one mean-value k-point, away from Γ, VASP relaxed eleven defect structures with PBEsol, and then, with r²SCAN, the best at each charge that the defect held. A relaxation stops, often at its first step in the second functional, once it is predicted to gain under 4 meV more in the first or 8 meV in the second, and that gain is counted. One that runs out of steps may have up to 50 meV left. The size correction (after Kumagai and Oba) uses a static permittivity of 17 to 46 by axis.", "Only the nearest neighbours are listed, so longer bonds may be left out."], "caution": "Some of these results are doubtful; see the notes after them.", "values": {"host_band_gap_eV": 1.24, "stable_charges": [1, -1], "further_charges_may_be_stable": true, "transition_levels": [{"charges": "+1/-1", "above_valence_band_eV": 0.09, "below_conduction_band_eV": 1.15}]}, "structure": {"cell": {"a": 8.754, "b": 3.666, "c": 12.498}, "sites": [["Rh", "4c", 0.1637, 0.25, 0.048], ["Sb", "4c", 0.0108, 0.25, 0.6697], ["S", "4c", 0.1745, 0.25, 0.4948], ["S", "4c", 0.2989, 0.25, 0.2109], ["S", "4c", 0.4952, 0.25, 0.6014]], "relaxed_in": "r²SCAN", "starting_structure": "a calculated one from the Alexandria database"}, "ground_state": {"method": "r²SCAN", "program": "our DFT code", "energy_above_hull_meV_per_atom": 12, "magnetic_order": "none"}, "notes_on_the_results": {"notes": ["VASP then ran HSE06 on three of the defect's structures and on the perfect cell, with the atoms held. Those are the states that were stable in r²SCAN or might become so, and the hybrid hasn't tested any other charge. The valence-band top is the perfect cell's highest level, moved by HSE06's own step from its k-point to the true top, and the gap of 1.2 eV is HSE06's by our DFT code. These values leave out spin–orbit coupling, which hardly changes the ground state's gap. The step from the perfect cell's highest filled level to the valence-band top is 0.38 eV, by two HSE06 runs in our DFT code on r²SCAN's structures: the perfect supercell at its one k-point, and the crystal's own cell on a k-mesh. Having only one k-point shifts that level, usually downwards through the exact exchange, and counting the step from it cancels that error.", "As the Fermi level rises through the gap, the defect's charge goes from +1 to −1. (+1/−1) lies 0.09 eV above the valence-band top and 1.15 eV below the conduction-band bottom. It takes more than one electron at once, but there the charge 0 lies 0.08 eV higher by a hydrogen-like estimate, so near that a negative U isn't shown.", "Counting from the valence-band top, the study from r²SCAN's energies, in the same gap, has (+1/−1) at 0.26 eV.", "At a charge of +1, it has 4 S at 2.14 to 2.68 Å, where Sb had 4 S at 2.53 to 2.86 Å, and lies 0.5 Å off the site. At a charge of −1, it has 2 S at 2.08 to 2.11 Å, where Sb had 4 S at 2.53 to 2.86 Å (of which 2 S are now 3.14 to 3.31 Å away), and lies 0.5 Å off the site.", "At a charge of +1, HSE06 leaves a force of 0.9 eV/Å, net of any in the perfect cell, on an atom, so that state might gain up to some tenths of an eV by relaxing.", "The level (+1/−1) lies so near the valence-band top that the charge +1 may not be stable.", "The remaining notes are on the crystal's structure and ground state.", "Without spin–orbit coupling, a narrow gap in r²SCAN of a compound of Sb, Te, Hg or Tl can be too wide as well as too narrow."]}, "run_times": {"this_property": ["Our DFT code, r²SCAN single point (20 atoms, 30 k-points): 11 s on 4 vCPUs (Intel Xeon).", "Our DFT code, HSE06 single point with band energies (20 atoms, 48 k-points, bands at 6 k-points): 90 s on 32 vCPUs (AMD EPYC).", "Our DFT code, HSE06 single point (20 atoms, 48 k-points): 70 s on 32 vCPUs (AMD EPYC).", "Our DFT code, r²SCAN single point with band energies (20 atoms, 48 k-points, bands at 4 k-points): 37 s on 4 vCPUs (Intel Xeon).", "Our DFT code, r²SCAN DFPT Γ-point phonons, permittivity and Born charges with their ground state (20 atoms, 60 k-points, further k-points of its own for the field's response): 1.9 min on 16 vCPUs (AMD EPYC).", "pydefect, finite-size charge corrections, 12 runs: 2 to 3 s each on 4 vCPUs, summing to 25 s.", "Our DFT code, HSE06 single point of the perfect supercell for the step to the valence-band top (60 atoms, 1 k-point): 20 s on 16 vCPUs (Intel Xeon).", "Our DFT code, HSE06 single point with band edges for the step to the valence-band top (20 atoms, 42 k-points): 36 s on 16 vCPUs (Intel Xeon).", "Its runs, timed or not, include those on the perfect crystal, and the semilocal search for the defect's structures."]}}